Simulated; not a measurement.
{"series": "A molecule breaks one of a surface atom's bonds (the etchant: H₂O; the proton's relay: none; the surface: β-Si₃N₄(10-10) with 4.5 NH₂ and 4.5 NH per nm²; the site: 1; the bond: to *N (a back bond); the atom's bonds to the solid: 3)", "what_changes": "the atom's end groups", "about": "These values are gathered from the members' own records, and the series may have further members that aren't given here. A pair of members is compared in the methods that have both. The methods disagree on it if two put it in opposite orders, each by more than any stated margin, and it's otherwise too close to tell if one is within that margin. Signs are counted likewise. A percentage is null where the mean size is within the margin. Agreement between methods doesn't show that they're right.", "quantities": [{"quantity": "the adsorption energy, in eV", "methods_and_checks": ["Plane-wave PAW DFT on slabs in VASP 6.6.1, with no zero-point terms. A learned potential proposed the structures, r²SCAN+rVV10 converged them, and any other method is a single point on those. Where 17 saddles from the same search were set against experiments, mostly for small molecules on silicon and metals, r²SCAN+rVV10's energy from the gas was off by 0.38 eV on average (70% of their mean size), and too low in 16. Against seven measured activation energies of eliminations from silanes, halodisilanes and germanes in the gas, r²SCAN+rVV10 with zero-point terms was off by 0.18 eV on average (8%), and missed our mark on the changes between like reactions (0.28 eV off, or about 100% of their mean size). On those molecules ωB97M-V (7%) and CCSD(T) (5%) met our marks. The highest step of one atom's removal didn't predict the measured activation energies of eight whole etches of Si and SiO₂, and missed our mark. Three of those, all by halogens or their atoms, had a stage for which no path to a stable product was found, and the other five were off by 0.8 eV on average (about 80%). These checks, and any counts of repeated searches, are from calculations in our DFT code, another code. The quickest 26 of 28 steps that were searched afresh in both codes had the same sort of outcome, though in one a search found only a part of the path. Their r²SCAN+rVV10 barriers and other energies differed by a mean 0.018 eV (under 2%), and by at most 0.05 eV but for two reaction energies (0.13 and 0.28 eV), whose searches probably found different products. The other 2 weren't compared. RPBE has no dispersion term, so can put a state that dispersion binds, as it does a large adsorbed molecule, far too high. The methods' agreement is therefore also counted without it. A value “on a cluster” is a hybrid's on the slab, corrected to the named method on a cluster that is cut from it, and so isn't independent of that hybrid's."], "members": [{"member": "(NH₂)", "r²SCAN+rVV10": -0.61, "CCSD(T) on a cluster": -0.57, "HSE06-D3(BJ)": -0.59, "rev-vdW-DF2": -0.59, "RPBE": -0.21, "ωB97M-V on a cluster": -0.59}, {"member": "(OH)", "r²SCAN+rVV10": -0.62, "CCSD(T) on a cluster": -0.59, "HSE06-D3(BJ)": -0.6, "rev-vdW-DF2": -0.59, "RPBE": -0.2, "ωB97M-V on a cluster": -0.6}, {"member": "F", "r²SCAN+rVV10": -0.67, "CCSD(T) on a cluster": -0.63, "HSE06-D3(BJ)": -0.65, "rev-vdW-DF2": -0.65, "RPBE": -0.31, "ωB97M-V on a cluster": -0.64}], "agreement": {"margin": 0.03, "all methods but CCSD(T) on a cluster and RPBE and ωB97M-V on a cluster": {"on_each_member's_sign": {"agree": 3, "disagree": 0}, "on_each_pair's_order": {"agree": 2, "disagree": 0, "too_close_to_tell": 1}}, "all methods": {"on_each_member's_sign": {"agree": 3, "disagree": 0}, "on_each_pair's_order": {"agree": 2, "disagree": 0, "too_close_to_tell": 1}}, "HSE06-D3(BJ) against r²SCAN+rVV10": {"on_each_member's_sign": {"agree": 3, "disagree": 0}, "on_each_pair's_order": {"agree": 2, "disagree": 0, "too_close_to_tell": 1}, "mean_difference": 0.02, "mean_absolute_difference_as_percent_of_the_mean_size": 3.2, "mean_absolute_difference_in_changes_between_members_as_percent_of_their_mean_size": 0.0}, "rev-vdW-DF2 against r²SCAN+rVV10": {"on_each_member's_sign": {"agree": 3, "disagree": 0}, "on_each_pair's_order": {"agree": 2, "disagree": 0, "too_close_to_tell": 1}, "mean_difference": 0.0233, "mean_absolute_difference_as_percent_of_the_mean_size": 3.7, "mean_absolute_difference_in_changes_between_members_as_percent_of_their_mean_size": 16.7}, "CCSD(T) on a cluster against r²SCAN+rVV10": {"on_each_member's_sign": {"agree": 3, "disagree": 0}, "on_each_pair's_order": {"agree": 2, "disagree": 0, "too_close_to_tell": 1}, "mean_difference": 0.0367, "mean_absolute_difference_as_percent_of_the_mean_size": 5.8, "mean_absolute_difference_in_changes_between_members_as_percent_of_their_mean_size": 16.7}, "RPBE against r²SCAN+rVV10": {"on_each_member's_sign": {"agree": 3, "disagree": 0}, "on_each_pair's_order": {"agree": 2, "disagree": 0, "too_close_to_tell": 1}, "mean_difference": 0.393, "mean_absolute_difference_as_percent_of_the_mean_size": 62.1, "mean_absolute_difference_in_changes_between_members_as_percent_of_their_mean_size": 100.0}, "ωB97M-V on a cluster against r²SCAN+rVV10": {"on_each_member's_sign": {"agree": 3, "disagree": 0}, "on_each_pair's_order": {"agree": 2, "disagree": 0, "too_close_to_tell": 1}, "mean_difference": 0.0233, "mean_absolute_difference_as_percent_of_the_mean_size": 3.7, "mean_absolute_difference_in_changes_between_members_as_percent_of_their_mean_size": 16.7}}}]}